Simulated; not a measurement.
{"formula": "CuHgMn2O6", "space_group": "C2/m", "property": "magnetic ground state among collinear orders", "method": {"name": "r²SCAN+U (U = 1.7 eV on Mn)", "program": "dft", "known_error": "On oxides and halides with a U in our tests, it told rightly whether a magnet has a net moment or is an antiferromagnet in 158 of 184, missed measured ordered moments by 0.3 μB on average, and gave an order to 10 of 11 that really have none. Its competing phases and elements may have used any of our builds. Put on one zero, their energies agreed within 0.13 meV per atom in nine of ten, but about one magnetic run in fifty ended in another state."}, "notes": ["The moments are spins alone, and a site's is that within a sphere whose radius is about 0.4 of its atom's shortest bond.", "A label such as O1 counts that element's sites, in the structure's order.", "The values with spin–orbit coupling rest on a further run, with no atom moved and the spins started along c. All the others leave it out.", "r²SCAN binds monovalent Cu in oxides too weakly against divalent Cu and the metal, by about 0.1 eV for each Cu atom in our test against measurement. So it makes Cu₂O unstable against CuO and Cu, though the real one is stable."], "caution": "Some of these results are doubtful; see the notes after them.", "structure": {"cell": {"a": 14.701, "b": 2.892, "c": 7.208, "beta": 110.77}, "sites": [["Cu", "2a", 0, 0, 0], ["Hg", "2c", 0, 0, 0.5], ["Mn", "4i", 0.337, 0, 0.1181], ["O", "4i", 0.14, 0, 0.6942], ["O", "4i", 0.1977, 0, 0.0669], ["O", "4i", 0.4653, 0, 0.1401]], "relaxed_in": "r²SCAN+U (U = 1.7 eV on Mn)", "starting_structure": "a calculated one, made by putting other elements into a structure from the Materials Project or the Crystallography Open Database and relaxing it with the learned potential PET-OMat"}, "values": {"magnetic_order": "antiferromagnetic", "kind_of_order_is_decided_in_this_method": true, "net_moment_μB_per_formula_unit": 0.0, "site_moments_μB": {"Cu": [0.63, -0.63], "Mn": [2.6, -2.6], "O1": [0.06, -0.06], "O2": [0.06, -0.06], "O3": [0.15, -0.15]}, "with_spin_orbit": {"sizes_of_spin_moments_μB": {"Cu": 0.63, "Mn": 2.6}}, "without_it_on_the_same_k_points": {"sizes_of_spin_moments_μB": {"Cu": 0.63, "Mn": 2.6}}, "list_of_orders": [{"order": "the ground state's order (spins opposed in none of the Cu–Cu pairs at 2.89 Å, none of the Mn–Mn pairs at 2.90 Å, all of the Cu–Mn pairs at 3.22 Å and all of the Mn–Mn pairs at 5.87 Å)", "energy_meV_per_magnetic_atom": -46}, {"order": "Cu opposed to Mn (spins opposed in none of the Cu–Cu pairs at 2.89 Å, none of the Mn–Mn pairs at 2.90 Å, all of the Cu–Mn pairs at 3.22 Å and none of the Mn–Mn pairs at 5.87 Å)", "energy_meV_per_magnetic_atom": -42}, {"order": "spins opposed in none of the Cu–Cu pairs at 2.89 Å, half of the Mn–Mn pairs at 2.90 Å, all of the Cu–Mn pairs at 3.22 Å and all of the Mn–Mn pairs at 5.87 Å", "energy_meV_per_magnetic_atom": -38}, {"order": "spins opposed in all of the Cu–Cu pairs at 2.89 Å, 3/4 of the Mn–Mn pairs at 2.90 Å, half of the Cu–Mn pairs at 3.22 Å and all of the Mn–Mn pairs at 5.87 Å", "energy_meV_per_magnetic_atom": -10.7}, {"order": "parallel spins", "energy_meV_per_magnetic_atom": 0}]}, "ground_state": {"method": "r²SCAN+U", "program": "dft", "energy_above_hull_meV_per_atom": 33}, "notes_on_the_results": {"notes": ["By their coarse meshes of k-points, the list's energies can be several meV off.", "Spins are parallel out to 2.90 Å, and opposed in all of the Cu–Mn pairs at 3.16 Å.", "This is the lowest state found from 24 collinear starts. The list's distances and energies, per Cu or Mn atom, are from rougher runs with fewer k-points, on the structure relaxed from parallel spins. With the two compared states relaxed and with the full k-points, this state lies 52 meV per Cu or Mn atom below parallel spins. The list leaves out further states, from −35 up.", "The crystal has moments on Cu, which has no U, and in our tests on such compounds the gap in r²SCAN+U was typically a third of HSE06's."]}}